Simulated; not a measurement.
{"formula": "CaAl2SiO6", "space_group": "Cc", "property": "second-order optical susceptibility", "method": {"name": "r²SCAN perturbation theory to third order, for the electrons at low frequency with the ions held", "program": "The DFT code for the response for the crystal's structure, with our own scripts for the figures over directions", "known_error": "In our tests on 17 crystals with gaps over 1.5 eV in r²SCAN, a main entry was typically 15% from the one measured with infrared light and at worst 3 times it, in NaNO₂, and small entries were far rougher."}, "notes": ["The response has local fields but no excitons, and keeps r²SCAN's own gap, which is about 5.6 eV on its k-mesh, though a mesh can miss the band edges.", "d is half of χ⁽²⁾, in Voigt's notation with x along a, y along b and z normal to both. Symmetry, and Kleinman's at low frequency, gives the entries that aren't listed, and all change sign in the inverted crystal.", "A powder's d is Kurtz and Perry's root mean square over orientations, which ignores phase matching. The largest d is a size, without its sign.", "Miller's ratio is the powder's d over the cube of the mean linear susceptibility.", "The remaining notes are on the crystal's structure and ground state.", "The gap in r²SCAN is typically 20 to 30% too narrow, by our tests."], "caution": "The crystal's structure or ground state is in some doubt; see the notes after the results.", "values": {"powder_d_pm_per_V": 0.37, "largest_d_with_pump_and_harmonic_polarised_alike_pm_per_V": 0.86, "light_polarised_for_that_d": "at θ = 70° from z and φ = 0° from x", "d_pm_per_V": {"d11": 0.65, "d31": 0.4, "d12": -0.16, "d32": -0.15, "d33": -0.1, "d13": -0.08}, "refractive_indices_for_light_polarised": {"at θ = 69° from z and φ = 180° from x": 1.721, "along b": 1.734, "at θ = 21° from z and φ = 0° from x": 1.754}, "miller_ratio_pm_per_V": 0.045}, "measured": ["Measured on CaAl2SiO6 (clinopyroxene, C2/c): refractive index 1.735 (at 589 nm, greatest principal value).", "Measured on CaAl2SiO6 (clinopyroxene, C2/c): refractive index 1.71 (at 589 nm, least principal value)."], "structure": {"cell": {"a": 9.631, "b": 8.631, "c": 5.268, "beta": 105.91}, "sites": [["Ca", "4a", 0, 0.1866, 0], ["Al", "4a", 0.0081, 0.4107, 0.5208], ["Al", "4a", 0.2972, 0.402, 0.9695], ["Si", "4a", 0.2223, 0.0963, 0.5418], ["O", "4a", 0.1065, 0.4266, 0.8833], ["O", "4a", 0.1402, 0.2576, 0.4626], ["O", "4a", 0.1626, 0.0111, 0.7714], ["O", "4a", 0.3737, 0.4742, 0.7329], ["O", "4a", 0.3719, 0.2226, 0.0802], ["O", "4a", 0.3973, 0.0898, 0.634]], "relaxed_in": "r²SCAN", "starting_structure": "a calculated one from the Materials Project"}, "ground_state": {"method": "r²SCAN", "program": "dft", "energy_above_hull_meV_per_atom": 56, "magnetic_order": "none"}, "notes_on_the_results": {"notes": ["The structure was relaxed with older ones.", "The remaining notes are on the crystal's structure and ground state.", "Another structure of this formula, one from the Materials Project in space group C2, lies 36 meV per atom below the crystal."]}, "run_times": {"this_property": ["r²SCAN DFPT Raman tensors and χ⁽²⁾ with their ground state (20 atoms, 3×3×3 k-mesh, further k-points of its own for the field's response): 80 s on 16 vCPUs (Intel Xeon)."]}}